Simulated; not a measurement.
{"formula": "Li3TaO4", "space_group": "C2/c", "property": "barrier to an ion's migration", "of": {"ion": "Li", "charge": 1, "mechanism": "vacancy", "path": "the easiest that leads in all three directions"}, "method": {"name": "r²SCAN in a supercell, on paths from nudged elastic bands in the learned potential PET-MAD", "program": "The DFT code, with UPET 0.3.1 and ASE 3.30 for the paths", "known_error": "For vacancies of singly charged cations in eleven crystals in our tests, plain r²SCAN missed measured barriers by 0.1 eV on average, and at worst by 0.3 eV."}, "notes": ["The barrier is the least energy, above the lowest form of one isolated vacancy, at which the hops that were found join into one network in three directions. The energy to make the vacancy, its binding to other defects, and zero-point motion are left out.", "The supercell has 64 atoms and repeats every 8.5 Å, with the crystal's lattice held. The vacancy is made by removing Li⁺, against a uniform background charge, so no polaron goes with it.", "The potential's own values, the neighbours at the saddle and the size corrections come from structures that the learned potential PET-MAD relaxed and DFT didn't. The potential was trained on r²SCAN, and has no notion of charge.", "Each energy has its own size correction, for the strain between the defect and its periodic copies, which the potential finds in a cell of 256 atoms.", "An element's sites are numbered in the order in which the structure lists them.", "Fixed settings of the search for hops, unless a run says otherwise: BFGS relaxes the defect's forms to 0.015 eV/Å or for 150 steps, whichever comes first. A band starts with 5 to 9 images between its ends, and has springs of 1 eV/Å² and the improved tangent. FIRE moves it to 0.3 eV/Å or for 25 steps, and then, with its top image climbing and looser limits for the others, to 0.04 eV/Å or for 80 steps. A band that passes a resting place is split there. A top image that hasn't settled is then moved on its own, by BFGS. A hop is given up if its ends relax to other places, if over 0.12 eV/Å is left on its top image, or if an atom jumps over 2.2 Å between images. In a larger cell BFGS relaxes each form and saddle to 0.01 eV/Å or for 110 steps, with a saddle kept from moving along its band. Any band still running 120 minutes into the search is stopped, and so is any relaxation at 180 minutes.", "Fixed settings of DFT's correction of a hop: it takes up to 10 quasi-Newton steps, which start from the potential's force constants and move no atom over 0.2 Å. They end once the next is predicted to change the energy by under 0.02 eV, or 0.06 after the last that is allowed, and that change is added. A saddle whose first forces reach 0.15 eV/Å (rms) is also tested by a step off it.", "The values leave out spin–orbit coupling.", "The remaining notes are on the crystal's structure and ground state.", "In a wide-gap oxide of Ti, V, Nb, Ta, Mo or W, the gap in r²SCAN is typically 0 to 15% below the measured edge of absorption, by our tests."], "caution": "Some of these results are doubtful; see the notes after them.", "values": {"barrier_in_all_three_directions_eV": 0.5, "hops_calculated_in_DFT": [{"between": "Li3 and Li1", "length_Å": 2.66, "direction": "along ⟨110⟩", "saddle_above_the_lowest_form_eV": 0.34}, {"between": "Li3 and Li2", "length_Å": 2.91, "direction": "along ⟨122⟩", "saddle_above_the_lowest_form_eV": 0.42}, {"between": "Li2 and Li1", "length_Å": 3.03, "saddle_above_the_lowest_form_eV": 0.48}, {"between": "Li3 and Li1", "length_Å": 2.99, "saddle_above_the_lowest_form_eV": 0.5}], "energy_above_the_lowest_form_eV": {"Li3": 0.0, "Li2": 0.01, "Li1": 0.14}, "neighbours_of_the_moving_ion": {"at_the_limiting_saddle": "3 O at 1.81 to 2.06 Å, 1 more O at 2.14 Å and 2 Li at 2.25 to 2.38 Å", "nearest_other_atom_there": "Ta at 3.09 Å", "nearest_O_there_had_they_not_moved": "1.65 to 2.14 Å", "nearest_O_when_it_is_on_its_lattice_site": "4 at 2.04 Å"}, "size_correction_in_the_barrier_eV": -0.03, "by_the_learned_potential_alone": {"barrier_in_all_three_directions_eV": 0.54, "energies_along_the_limiting_hop_without_size_correction_eV": [0.01, 0.15, 0.44, 0.58, 0.55, 0.37, 0.2], "limiting_hop_bows_by_Å": 0.5}}, "structure": {"cell": {"a": 8.481, "b": 8.495, "c": 9.28, "beta": 117.08}, "sites": [["Li", "8f", 0.0411, 0.1021, 0.1251], ["Li", "8f", 0.1809, 0.3767, 0.3636], ["Li", "8f", 0.1868, 0.1186, 0.8863], ["Ta", "8f", 0.0796, 0.3583, 0.6248], ["O", "8f", 0.0578, 0.3905, 0.1126], ["O", "8f", 0.0605, 0.1373, 0.6178], ["O", "8f", 0.1657, 0.3761, 0.8625], ["O", "8f", 0.1956, 0.1249, 0.3678]], "relaxed_in": "r²SCAN", "starting_structure": "a measured one from the Crystallography Open Database"}, "ground_state": {"method": "r²SCAN", "program": "dft", "energy_above_hull_meV_per_atom": 0, "magnetic_order": "none"}, "notes_on_the_results": {"notes": ["As the potential relaxes it, without DFT, the vacancy is lowest at Li3. It is as low at Li2 and 0.15 eV higher at Li1.", "For the lowest vacancy, the limiting saddle, the other forms and the other saddles, DFT's energy is that of a structure which the potential relaxed and DFT didn't, since DFT's forces on it were already small. The path also needs 1 other kind of hop, with a lower saddle, which this calculation left to the potential.", "On the potential's vacancy and saddle, r²SCAN found forces of 0.07 eV/Å (rms), so small that the energy to be gained by relaxing was only estimated.", "The easiest path, which crosses the crystal along [101], takes 0.48 eV, by a calculation that rests partly on structures which only the potential relaxed.", "In the supercell the potential has 0.56 eV for the saddle that limits its own easiest path, and on the same structures, with no atom moved, a second potential, PET-OMat, has 0.53 eV.", "The search follows a limited number of forms and hops, and can miss a lower path. Of 20 candidate hops, 12 were followed to a saddle."]}, "run_times": {"this_property": ["The learned potential PET-MAD, relaxations and nudged elastic bands for a vacancy's hops (63 atoms, at least 12 paths, minima and saddles relaxed again with 255 atoms): 6.6 min on 16 vCPUs (AMD EPYC).", "The learned potential PET-MAD, finite-difference Hessian to precondition DFT's steps, 7 runs (63 atoms): 56 to 78 s each on 4 vCPUs (AMD EPYC), summing to 8.4 min.", "r²SCAN single point, 7 runs (63 atoms, 1 k-point, charged cell): 16 to 18 s each on 4 vCPUs (Intel Xeon), summing to 2.0 min.", "Together these used 2.4 vCPU-hours."]}}